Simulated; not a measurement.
{"formula": "TiVGeC", "space_group": "P-6m2", "property": "electric field gradients and quadrupole couplings", "method": {"name": "r²SCAN", "program": "dft", "known_error": "In our tests on 74 crystals, none a known magnet or with a U, 83 quadrupole couplings lay typically 10% from the measured ones, but small ones can be far off, and in four salts with nearly degenerate d orbitals Fe's Mössbauer splittings were mostly 1.6 to 3 times too large."}, "notes": ["The gradients are for atoms at rest. Vzz is the tensor's principal value of largest size. A coupling is the size of eQVzz/h, for the isotope's tabulated quadrupole moment Q (Stone, IAEA, INDC(NDS)-0833, 2021). A site's number counts its element's sites in the structure's order.", "The gradients are those of the magnetic state, whose order, uneven filling of the orbitals or slight distortion can give a site a gradient or an asymmetry that the structure's symmetry forbids. Where it makes a site's atoms differ, the largest is given. An NQR line leaves out the hyperfine field of that order, which would split it."], "caution": "Some of these results are doubtful; see the notes after them.", "structure": {"cell": {"a": 3.038, "c": 12.506}, "sites": [["Ti", "2g", 0, 0, 0.3337], ["V", "2h", "1/3", "2/3", 0.1549], ["Ge", "1a", 0, 0, 0], ["Ge", "1d", "1/3", "2/3", 0.5], ["C", "2i", "2/3", "1/3", 0.2403]], "relaxed_in": "r²SCAN", "starting_structure": "a calculated one from the Open Quantum Materials Database"}, "values": {"sites": {"Ti": {"Vzz_1e21_V_per_m2": 1.34, "asymmetry": 0.0, "isotope": "49Ti", "quadrupole_coupling_size_MHz": 7.99, "highest_NQR_line_MHz": 1.71}, "V": {"Vzz_1e21_V_per_m2": 0.2, "asymmetry": 0.0, "Vzz_axis": "along c", "isotope": "51V", "quadrupole_coupling_size_MHz": 0.254, "highest_NQR_line_MHz": 0.054}, "Ge1": {"Vzz_1e21_V_per_m2": -18.3, "asymmetry": 0.0, "isotope": "73Ge", "quadrupole_coupling_size_MHz": 86.6, "highest_NQR_line_MHz": 14.4}, "Ge2": {"Vzz_1e21_V_per_m2": -20.5, "asymmetry": 0.0, "isotope": "73Ge", "quadrupole_coupling_size_MHz": 97.0, "highest_NQR_line_MHz": 16.2}, "C": {"Vzz_1e21_V_per_m2": 0.02}}}, "ground_state": {"method": "r²SCAN", "program": "dft", "energy_above_hull_meV_per_atom": 15, "magnetic_order": "antiferromagnetic"}, "notes_on_the_results": {"notes": ["At V, a coarser mesh of k-points changes the gradient by 8%.", "By Löwdin's projections, V's d orbitals hold 3.89 electrons, and dxy + dx²−y² − (dxz + dyz)/2 − dz² is −0.04, with z along the axis of Vzz. These counts move charge from anions to cations, so they compare only between sites with like neighbours, and to about 0.03 electron. A positive imbalance makes Vzz more positive, but uneven p orbitals, which aren't counted, often outweigh it.", "At Ti, Ge1, Ge2 and C, a coarser mesh of k-points may change the gradient by up to a quarter, or by 0.04 × 10²¹ V/m² where it is small.", "At C the asymmetry comes out as 0.00. Only Vzz is given as a value, and it shows only that the gradient is near zero, since in a metal so small a one may be mostly the k-mesh's noise.", "The remaining notes are on the crystal's structure and ground state.", "DFT often gives a metal weak moments that the real one lacks, so this one's may not be real."]}, "run_times": {"this_property": ["r²SCAN single point with electric field gradients, 2 runs (16 atoms, spin-polarised): 71 s (512 k-points) and 78 s (1,323 k-points) on 16 vCPUs (Intel Xeon).", "r²SCAN single point (16 atoms, 512 k-points, spin-polarised): 92 s on 16 vCPUs (Intel Xeon).", "Together these used 64 vCPU-minutes."]}}